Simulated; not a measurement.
{"formula": "ScB12", "space_group": "Fm-3m", "property": "vacancy", "of": {"defect": "B vacancy", "charge": 0}, "method": {"name": "r²SCAN supercell, relaxed in a fixed cell", "program": "dft", "known_error": "In 25 pure metals the vacancy's energy was 0.3 eV from the measured one on average and up to 1.1 eV off; no alloy or metallic compound was checked, and of magnetic compounds only two oxides, whose O vacancies were 0.3 and 0.9 eV too high."}, "notes": ["It is in a supercell of 104 atoms that repeats every 10.5 Å.", "In the compound the chemical potential of B is at most its element's, and wherever it is lower, the vacancy costs less by as much."], "caution": "Some of these results are doubtful; see the notes after them.", "values": {"formation_energy_with_its_atom_put_in_its_element_eV": 2.84, "the_same_with_no_atom_moved_eV": 3.95, "element_as": "α-rhombohedral B (space group R-3m)", "change_of_net_moment_muB": null}, "structure": {"cell": {"a": 7.4}, "sites": [["Sc", "4a", 0, 0, 0], ["B", "48i", 0.5, 0.1693, 0.1693]], "relaxed_in": "r²SCAN", "starting_structure": "a measured one from the Crystallography Open Database"}, "ground_state": {"method": "r²SCAN", "program": "dft", "energy_above_hull_meV_per_atom": 0, "magnetic_order": "none"}, "notes_on_the_results": {"notes": ["Relaxing moves the nearest atoms: 5 B by between 0.25 Å inwards and 0.27 Å outwards. The distances that shorten by 0.4 Å or more, to under 3.6 Å, are 1 B–B from 2.51 to 1.85 Å, 6 B–B from 2.51 to 2.02 Å, 1 B–B from 3.89 to 3.33 Å and 6 B–B from 3.89 to 3.47 Å.", "The vacancy is set against the supercell relaxed without it, which lies 0.06 eV under the undistorted crystal. A learned potential (PET-OMat) gave DFT its first guess. It also pushed the atoms around this vacancy to look for other minima, and the lowest that it reached in that way led DFT to the form that counts. Such a search can miss a still lower one. Also relaxed: the same site from its first guess, 0.11 eV higher (its largest move is B's 0.40 Å and its tightest new contact is B–B at 2.03 Å).", "It came out with a moment of 0.3 μB, which isn't settled, since r²SCAN gives false moments to some non-magnetic metals."]}, "run_times": {"this_property": ["The learned potential PET-OMat, relaxations of a supercell with a vacancy (103 atoms, 1 defect position): 1.9 min on 16 vCPUs (AMD EPYC).", "r²SCAN relaxation in a fixed cell, 5 runs (3×3×3 k-mesh): from 90 s (104 atoms, 4 steps) to 7.2 min (103 atoms, spin-polarised, 4 steps) on 16 vCPUs (AMD EPYC), summing to 20 min.", "r²SCAN single point, 10 runs: from 88 s (103 atoms, 3×3×3 k-mesh, spin-polarised) to 17 min (103 atoms, 6×6×6 k-mesh, spin-polarised) on 16 vCPUs, summing to 35 min.", "r²SCAN single point, 2 runs (13 atoms): 2 s (6×6×6 k-mesh) and 5 s (12×12×12 k-mesh) on 4 vCPUs (AMD EPYC).", "Together these used 15 vCPU-hours.", "Its runs, timed or not, include those on the perfect crystal, but not any shared ones behind its element's energy."]}}